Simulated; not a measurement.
{"property": "capture of carriers at a defect's level", "host": "diamond", "formula": "C", "space_group": "Fd-3m", "defect": "Be on a site of C next to a vacancy of C", "symbol": "Be_C–v_C", "level": "(-2/-3)", "series": ["Capture at the levels of Be_C–v_C in diamond", "Capture at the (-2/-3) level of Be_C in diamond, alone and with a neighbouring defect", "Capture at the (-2/-3) level of v_C in diamond, alone and with a neighbouring defect"], "method": "Every value is calculated by DFT, and not measured, in our plane-wave PAW DFT code. Each is under its method's name: the screened hybrid HSE06; DD-r²SCAN, which is r²SCAN with a share of 1/ε∞ = 0.173 of unscreened exact exchange; the middle-range hybrid HISS; or plain r²SCAN, whose gap is too narrow. The cell has 216 sites, on r²SCAN's lattice, with a shifted 2×2×2 k-mesh and smooth cutoffs centred on 390 eV (HSE06, DD-r²SCAN, HISS and r²SCAN). Each charge's start came from a search of many sites, shapes and spins in r²SCAN and HSE06, on an earlier build. HSE06 relaxed those starts. To find two states that a downhill path joins, one charge's structure is then given the other charge and relaxed. Each method relaxed both states at those spins, and followed each along the line through the minima, with closed shells kept unpolarised. Lower electronic states were searched for at both minima's structures, and not at the other points. The points take a looser SCF tolerance than the default, which moved a test's energy by under 0.2 meV. Where the carrier leaves its orbital on the defect, the difference of the two curves is extended as a straight line. Levels have Kumagai and Oba's correction (Phys. Rev. B 89, 195205), and count from that method's own band edges. Cross-sections follow Alkauskas, Yan and Van de Walle (Phys. Rev. B 90, 075202), on each method's anharmonic curves. All take HSE06's electron–phonon coupling with the bands within 26 meV of the edge, uncorrected for the cell's charge, and a point charge's Sommerfeld factor at HSE06's harmonic mean mass. That analysis is by our own code. There is no spin–orbit coupling, dispersion term, vibrational entropy or narrowing of the gap by vibrations.", "lab_check": {"result": "This kind missed most of the marks that were set before it was compared with measurements. Only its levels passed. The figures are HSE06's, mostly for Si, Ge and GaN, and no gate oxide or silicon nitride was checked.", "levels": "Passed in HSE06 and DD-r²SCAN, and missed in the other two. 55 of 57 were found, and missed by 0.13 eV on average (10% of the gap), and by up to 0.67. DD-r²SCAN's missed by 0.13, HISS's by 0.18 and r²SCAN's by 0.28. Differences within a host missed by 0.14 eV, which is 90% of their mean size, though those over 0.2 eV had the right sign in 93% of pairs. The only three in oxides (Ga₂O₃ and ZnO) were all about 0.4 eV too shallow (34 to 71% of their depth). HSE06's gaps of GaN and AlN are 8% too narrow, and the other hybrids' 5 to 16% too wide. Oxides' gaps may be further off.", "relaxation_energies": "Missed. 20 were too large by 0.17 eV on average (53% of the measured mean), as an offset and not a factor, and the other hybrids' were larger still. In GaN about 0.07 eV of that comes from how the measured ones are defined. Changes within a host were good to 28%, and those over 0.1 eV had the right sign in 96% of pairs. Ten phonon energies were 37% too low, largely as they leave out the ions beyond the cell.", "light": "Missed. All 16 energies were too low, by 0.45 eV on average (17%; DD-r²SCAN's missed by 12% and HISS's by 11%) and by up to 1.3 in ZnO, though changes over 0.2 eV within a host all had the right sign. Ten widths in GaN were within 11% on average, but their order was unreliable.", "cross_sections": "Missed badly. 30 of 44 got a value. The 16 that release under three times their relaxation energy were off by a median factor of 10, and by up to 10⁵. The other 14 were off by a median factor of about 6,000, and by up to 10¹⁰ or more, nearly all too low, as were all 7 at attractive centres.", "barriers": "Missed. The cross-sections' own had a value for only 11, which missed by 0.02 eV on average, or as much as their size. Of the 16 classical barriers on the curves, 8 were under 0.1 eV, and the rest were 0.12 to 2.3 eV. So a high barrier or a small cross-section here doesn't show that the real capture is slow."}, "known_error": "A random sample, of 69 levels of 25 defects, was repeated in HSE06 in a cell about twice as large, at one k-point. In gaps over 2 eV the levels moved by 0.3% of the gap on average, the relaxation energies by 1.5% of their mean and the barriers by 5% of theirs. In narrower gaps those were 1.3%, 7% and 27%, the last mostly in a few cases. Cross-sections typically moved under twofold, but at worst by over 10⁵ (in Ge). By the later, fuller set of those repeats, about one in nine distances between the minima, and one in seven Huang–Rhys factors, moved by 10% or more. Searching 26 crossings in all coordinates changed their barriers by about 20% of their mean, and lowered 5 by over 0.1 eV. In a small cell, VASP's HSE06 repeated 172 sums of the two relaxation energies to 0.3% of their mean in the wider gaps, and to 0.5% in the narrower. In one more it ended in another electronic state, and was 55% higher. A barrier that rests on an extended curve is rough. Searching 61 defects again, with three times the random moves, found a lower state at 7 of their 183 stable charges (4%).", "definitions": "Q is the mass-weighted distance along the straight line from the higher charge's minimum (x = 0) to the lower's (x = 1). A charge's relaxation energy is its energy at the other's structure above its own minimum. Its phonon energy is from the cell's curvature along Q about that minimum, and its Huang–Rhys factor counts the phonons in its relaxation. A barrier on the curves is the least classical energy at which the two states meet, with the carrier at its band's edge. Tunnelling or a crossing off the line can make a real activation energy far lower, and a repulsive centre's field adds to it. Marcus's is (released − λ)²/4λ, for the mean relaxation energy λ, where the two are within twofold. A capture is inverted if it releases more than the final charge's relaxation energy. Light's energies are vertical ones, between the level and that band's edge. They're given where they lie in the gap and both charges keep the carrier on the defect, and don't show that it glows. A width is at half height, for a Gaussian. It takes one vibration along the line for all those in the cell, and so is narrower than they would give wherever soft and stiff ones both take part. A cross-section is for direct capture by many phonons alone, into one final structure, and is the coefficient over √(3kT/m), with the density-of-states mass. It leaves out capture through excited or hydrogen-like states, other vibrations, Auger capture and light, so a real one can be far larger. The carrier is taken to be in its band, though many oxides trap holes by themselves. A host's atom between the sites, with an empty site beside it, has sometimes just swung aside by about 1 Å, with its bonds whole. A small v is a vacancy.", "notes_with_values_in_HSE06_unless_they_name_another_method": ["Some of these results are doubtful; see the notes after them."], "band_gap_eV": {"HSE06": 5.29, "DD-r²SCAN": 5.59, "HISS": 6.02, "r²SCAN": 4.36}, "level_above_valence_band_eV": {"HSE06": 4.91, "DD-r²SCAN": 5.09, "HISS": 5.42, "r²SCAN": 4.35}, "distance_between_the_minima_u½Å": {"HSE06": 0.6, "DD-r²SCAN": 0.62, "HISS": 0.64, "r²SCAN": 0.6}, "longest_move_of_an_atom_Å": {"HSE06": 0.16, "DD-r²SCAN": 0.17, "HISS": 0.17, "r²SCAN": 0.17}, "states": [{"charge": -2, "net_spin_μB": 2, "structure_in_HSE06": "One Be lies 0.30 Å from a 4-fold site of C, with 3 C at 1.72 Å. A 4-fold site of C is empty, 1.24 Å from the Be.", "relaxation_energy_eV": {"HSE06": 0.14, "DD-r²SCAN": 0.17, "HISS": 0.2, "r²SCAN": 0.12}, "phonon_energy_meV": {"HSE06": 60, "DD-r²SCAN": 63, "HISS": 66, "r²SCAN": 57}, "Huang_Rhys_factor": {"HSE06": 2.3, "DD-r²SCAN": 2.6, "HISS": 3.0, "r²SCAN": 2.1}}, {"charge": -3, "net_spin_μB": 1, "structure_in_HSE06": "One Be lies 0.47 Å from a 4-fold site of C, with 6 C at 1.77 to 2.23 Å. A 4-fold site of C is empty, 1.08 Å from the Be.", "relaxation_energy_eV": {"HSE06": 0.15, "DD-r²SCAN": 0.17, "HISS": 0.19, "r²SCAN": 0.12}, "phonon_energy_meV": {"HSE06": 58, "DD-r²SCAN": 60, "HISS": 62, "r²SCAN": 54}, "Huang_Rhys_factor": {"HSE06": 2.6, "DD-r²SCAN": 2.8, "HISS": 3.0, "r²SCAN": 2.2}}], "electron_capture": {"reaction": "Be_C–v_C(-2) + e⁻ → Be_C–v_C(-3)", "centre": "repulsive", "energy_released_eV": {"HSE06": 0.38, "DD-r²SCAN": 0.49, "HISS": 0.6, "r²SCAN": 0.01}, "barrier_rests_on_an_extended_curve_in": "HSE06, DD-r²SCAN and HISS", "barrier_on_the_curves_eV": {"r²SCAN": 0.03}, "Marcus's_barrier_eV": {"HSE06": 0.1, "DD-r²SCAN": 0.16, "HISS": 0.21, "r²SCAN": 0.03}, "emitted_light_eV": {"HSE06": 0.23, "DD-r²SCAN": 0.32, "HISS": 0.41}, "its_width_at_0_K_eV": {"DD-r²SCAN": 0.24, "HISS": 0.25}, "absorbed_light_that_frees_the_carrier_eV": {"HSE06": 0.52, "DD-r²SCAN": 0.66, "HISS": 0.8, "r²SCAN": 0.13}, "doubts_on_the_cross_section": "A point charge overstates the repulsion of so heavy or weakly screened a carrier.", "direct_multiphonon_cross_section_at_300_K_cm²": {"HSE06": 2.8e-22, "DD-r²SCAN": 1.1e-22, "HISS": 4e-23, "r²SCAN": 1.7e-22}, "its_range_among_the_hybrids_in_decades": 0.8, "in_HSE06": {"coupling_eV_per_u½Å": 0.024, "coupling_taken_at": "Be_C–v_C(-3)", "Sommerfeld_factor_at_300_K": 1.8e-06, "coefficient_at_300_K_cm³_per_s": 4.7e-15, "cross_section_cm²": {"150 K": 4.4e-24, "450 K": 2.3e-21}, "its_activation_energy_near_300_K_eV": 0.14}}, "hole_capture": {"reaction": "Be_C–v_C(-3) + h⁺ → Be_C–v_C(-2)", "centre": "attractive", "energy_released_eV": {"HSE06": 4.91, "DD-r²SCAN": 5.09, "HISS": 5.42, "r²SCAN": 4.35}, "barrier_on_the_curves_eV": {"HSE06": "not found, as the level stops moving", "DD-r²SCAN": "not found, as the level stops moving", "HISS": "not found, as the level stops moving", "r²SCAN": "not found, as the level stops moving"}, "Marcus's_barrier_eV": {"HSE06": "over 2.5", "DD-r²SCAN": "over 2.5", "HISS": "over 2.5", "r²SCAN": "over 2.5"}, "emitted_light_eV": {"HSE06": 4.77, "DD-r²SCAN": 4.93, "HISS": 5.22, "r²SCAN": 4.23}, "its_width_at_0_K_eV": {"HSE06": 0.19, "DD-r²SCAN": 0.22, "HISS": 0.26, "r²SCAN": 0.17}, "absorbed_light_that_frees_the_carrier_eV": {"HSE06": 5.06, "DD-r²SCAN": 5.26, "HISS": 5.61}, "no_cross_section": "The curves give none."}, "agreement_between_methods": {"the_level_lies": {"in the gap's upper half": "HSE06, DD-r²SCAN, HISS and r²SCAN"}, "the_electron's_capture_is": {"inverted": "HSE06, DD-r²SCAN and HISS", "not inverted": "r²SCAN"}, "the_hole's_capture_is": {"inverted": "HSE06, DD-r²SCAN, HISS and r²SCAN"}, "range_of_λ_among_the_hybrids_as_percent_of_its_mean": 29}, "atoms_in_HSE06": {"orbital_that_takes_the_carrier": "By Löwdin's projections at x = 0.5 and one k-point, which can make like atoms differ, it has 33% on C2 (mostly p), 32% on C3 (mostly p) and 5% on C6 (mostly p), and 5% on the half of the atoms that is furthest from the defect.", "bonds_and_near_distances_that_change_most_Å_from_-2_to_-3": ["C2–Be1 2.326 → 2.174", "C3–Be1 2.326 → 2.175", "C1–Be1 2.326 → 2.229", "C6–Be1 1.723 → 1.804", "C4–Be1 1.723 → 1.803", "C5–Be1 1.723 → 1.770", "C8–C3 1.507 → 1.486", "C2–C7 1.507 → 1.486", "C9–C7 1.543 → 1.531"], "shortest_distances_between_a_vacancy's_neighbours_Å": ["C–Be 2.33 → 2.17 (2.52 in the perfect crystal)", "C–Be 2.33 → 2.18 (2.52 in the perfect crystal)", "C–Be 2.33 → 2.23 (2.52 in the perfect crystal)", "C–C 2.67 → 2.65 (2.52 in the perfect crystal)", "C–C 2.67 → 2.65 (2.52 in the perfect crystal)", "C–C 2.67 → 2.69 (2.52 in the perfect crystal)"], "columns": "atom | place at x = 0, in Å from the defect's middle | move to x = 1, in Å | moments at x = 0 and 1, in μB", "nearest_atoms": ["Be1 | 0.36 0.36 -0.36 | -0.12 -0.08 0.08 | 0.03 0.02", "C1 | 0.61 -1.28 1.28 | 0.00 0.00 0.00 | 0.40 0.39", "C2 | -1.28 -1.28 -0.61 | 0.04 0.00 -0.01 | 0.40 0.09", "C3 | -1.28 0.61 1.28 | 0.04 0.01 0.00 | 0.40 0.09", "C4 | 1.44 -0.44 -1.44 | -0.01 0.00 0.00 | 0.04 0.01", "C5 | -0.44 1.44 -1.44 | 0.00 -0.01 0.01 | 0.04 0.06", "C6 | 1.44 1.44 0.44 | -0.01 0.00 0.00 | 0.04 0.01", "C7 | -0.36 -2.14 -1.44 | -0.01 -0.01 -0.01 | 0.03 0.00", "C8 | -0.36 1.44 2.14 | -0.01 0.01 0.01 | 0.03 0.00", "C9 | -1.25 -3.04 -2.32 | 0.00 -0.01 -0.01 | 0.02 0.00"]}, "curves_in_HSE06": {"columns": "x | Q in u½Å | the cell's energy in eV above its own minimum, of Be_C–v_C(-2) | of Be_C–v_C(-3). Brackets mark a point that the curve leaves out, as one charge's electrons are changing their state there or before it, and a dash one that wasn't obtained.", "points": ["-3.91 | -2.34 | 2.576 | –", "-2.85 | -1.71 | 1.391 | –", "-1.89 | -1.13 | 0.607 | –", "-0.96 | -0.58 | 0.154 | (0.399)", "0.00 | 0.00 | 0.000 | 0.149", "0.25 | 0.15 | 0.010 | 0.083", "0.50 | 0.30 | 0.037 | 0.037", "0.75 | 0.45 | 0.082 | 0.009", "1.00 | 0.60 | 0.140 | 0.000", "1.98 | 1.18 | (0.465) | 0.134", "3.08 | 1.84 | (0.941) | 0.596", "4.19 | 2.51 | (1.666) | 1.437", "5.21 | 3.11 | – | 2.665"]}, "host_crystal": {"primitive_cell_Å": ["0.0000 1.7799 -1.7799", "-1.7799 -1.7799 0.0000", "0.0000 1.7799 1.7799"], "supercell_matrix": [[-3, 0, 3], [-3, 0, -3], [-3, -6, -3]], "nearest_image_Å": 10.7, "means_over_directions_in_r²SCAN": {"optical_permittivity": 5.78, "static_permittivity": 5.78}, "masses_of_one_band_and_valley_in_HSE06": {"electron": {"density_of_states": 0.48, "harmonic_mean": 0.37}, "hole": {"density_of_states": 0.61, "harmonic_mean": 0.33}}}, "notes_on_the_results": {"notes_with_values_in_HSE06_unless_they_name_another_method": ["In HSE06, DD-r²SCAN, HISS and r²SCAN the charge correction of Be_C–v_C(-3) is large or fits poorly, so the level is less sure.", "In HSE06, DD-r²SCAN, HISS and r²SCAN the level stops moving along the line before it reaches the valence band. An excited state, which an extended curve may follow, or other motions could still take it there, so this doesn't show that holes are captured slowly.", "In r²SCAN the carrier changes its orbital on the defect between the minima. The curves keep to one orbital, so barriers beyond that change are less sure."]}, "run_times": ["HSE06 relaxation and search for lower electronic states in our DFT code, 3 runs (215 atoms): 22 to 61 s each on one H100.", "HSE06 in our DFT code: both charges' relaxations, the points of both curves, and the searches for lower electronic states (215 atoms): 288 s on one H100.", "HSE06 relaxation of the perfect supercell, and band edges in the primitive cell, in our DFT code (216 atoms): 9 s on one H200.", "HSE06 electron–phonon couplings with the band edges in our DFT code (215 atoms): 127 s on one H100.", "DD-r²SCAN in our DFT code: both charges' relaxations, the points of both curves, and the searches for lower electronic states (215 atoms): 227 s on one H100.", "DD-r²SCAN relaxation of the perfect supercell, and band edges in the primitive cell, in our DFT code (216 atoms): 15 s on one H200.", "HISS in our DFT code: both charges' relaxations, the points of both curves, and the searches for lower electronic states (215 atoms): 231 s on one H100.", "HISS relaxation of the perfect supercell, and band edges in the primitive cell, in our DFT code (216 atoms): 27 s on one H200.", "r²SCAN in our DFT code: both charges' relaxations, the points of both curves, and the searches for lower electronic states (215 atoms): 1,377 s on 32 vCPUs (AMD EPYC 9755).", "r²SCAN relaxation of the perfect supercell, and band edges in the primitive cell, in our DFT code (216 atoms): 27 s on 32 vCPUs (Intel Xeon)."]}